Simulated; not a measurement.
{"formula": "HoMo6Se8", "space_group": "R-3", "property": "relaxed structure and formation energy", "method": {"name": "r²SCAN", "program": "our DFT code", "known_error": "On compounds of trivalent lanthanides with 4f in the core in our tests, it missed measured volumes by 1.5% and five formation enthalpies by 0.1 eV per atom on average."}, "notes": ["A learned potential took the relaxation's first steps, and DFT finished it. No distortion of lower symmetry was looked for, except any that an order of spins or orbitals brings, so the crystal may be unstable against one.", "The hull is built from a list of measured and predicted phases of these elements, in the same method. Most of those were relaxed by a learned potential and then loosely by DFT, which in a few left the potential's cell as it was.", "The states at the Fermi level are averaged over about 0.1 eV.", "A label such as Se1 counts that element's sites, in the structure's order.", "Our list of phases has no other structure of this formula, so none was compared.", "Ho is calculated as trivalent, with its 4f electrons held in the core, so their moment and levels are left out. Its PAW file is pslibrary's, regenerated with an added f projector that was set by agreement with VASP."], "structure": {"cell": {"a": 9.499, "c": 11.794}, "sites": [["Ho", "3a", 0, 0, 0], ["Mo", "18f", 0.0177, 0.1697, 0.4061], ["Se", "6c", 0, 0, 0.2363], ["Se", "18f", 0.0062, 0.6265, 0.7485]], "relaxed_in": "r²SCAN", "before_relaxation": {"source": "a calculated one from the Materials Project", "space_group": "R-3", "cell": {"a": 9.532, "c": 11.877}, "sites": [["Ho", "3a", 0, 0, 0], ["Mo", "18f", 0.0183, 0.1717, 0.405], ["Se", "6c", 0, 0, 0.2362], ["Se", "18f", 0.0068, 0.6268, 0.7499]]}}, "values": {"formation_energy_eV_per_atom": -0.833, "energy_above_hull_meV_per_atom": 19, "band_gap_eV": 0.0, "states_at_fermi_level_per_eV_per_atom": 0.5, "unenhanced_sommerfeld_coefficient_mJ_per_K2_per_mol_of_atoms": 1.18, "density_g_per_cm3": 7.42, "volume_Å3_per_atom": 20.48, "magnetic_order_without_4f_moments": "none", "dimensions_of_bonding": 3, "is_polar": false, "nearest_neighbours_Å": {"Mo–Se": 2.52, "Ho–Se": 2.79}, "neighbours": {"Ho": "8 Se (2 at 2.79 and 6 at 3.09 Å) [HoSe₈ cube]", "Mo": "5 Se at 2.52 to 2.75 Å and 4 Mo (2 at 2.66 and 2 at 2.70 Å)", "Se1": "3 Mo at 2.52 Å and 1 Ho at 2.79 Å", "Se2": "4 Mo at 2.58 to 2.75 Å and 1 Ho at 3.09 Å"}, "lowest_mixture_of_other_formulas": [{"formula": "MoSe2", "space_group": "R3m", "share_of_atoms": 0.65, "formation_energy_eV_per_atom": -0.749, "structure_is_from": "the Materials Project"}, {"formula": "Mo", "share_of_atoms": 0.183}, {"formula": "Ho2Se3", "space_group": "Fddd", "share_of_atoms": 0.167, "formation_energy_eV_per_atom": -2.188, "structure_is_from": "the Materials Project"}], "energy_above_that_mixture_meV_per_atom": 19}, "measured": ["The measured superconducting critical temperature is 5.5 K (quoted by Lynn et al., Journal of Research of the National Institute of Standards and Technology, 2001).", "Measured: band gap 0 eV (Chevrel phase, rhombohedral, a metal, no gap)."], "notes_on_the_results": {"notes": ["The formation energy is relative to hcp Ho (with weak ferromagnetic 5d moments in r²SCAN; another order or stacking of that metal may lie slightly lower), bcc Mo and trigonal Se.", "The relaxed crystal is itself among the listed phases, one from the Materials Project, and the Materials Project or the COD lists a sample in its space group.", "Formation energies here have false steps from one lanthanide to the next. The energy above the hull mostly cancels these steps. These calculations overstate the lanthanides' contraction. In our r²SCAN tests against measured cells, insulators' volumes were typically 2% too large with Pr or Nd and 1 to 2% too small with Dy to Tm, against 0.5% too large with Y, La or Lu.", "No lower state came from starting with parallel spins.", "Its Fermi level lies about 0.2 eV below a gap of about 1.0 eV, with 1 hole between them for every 15 atoms."]}, "run_times": {"relaxation_and_ground_state": ["Our DFT code, r²SCAN single point, 2 runs (15 atoms): 10 s (108 k-points, light settings) and 41 s (32 k-points, spin-polarised) on 4 vCPUs.", "Our DFT code, r²SCAN single point, 3 runs (15 atoms): from 9 s to 17 s (both of those: 108 k-points, spin-polarised, light settings) on 16 vCPUs (AMD EPYC), summing to 37 s.", "Our DFT code, r²SCAN relaxation (15 atoms, 128 k-points, 7 steps): 39 s on 16 vCPUs (AMD EPYC).", "Our DFT code, r²SCAN single point with band energies (15 atoms, 175 k-points, bands at 136 k-points): 17 s on 16 vCPUs (AMD EPYC).", "Together these used 28 vCPU-minutes."]}}